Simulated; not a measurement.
{"formula": "ZnS", "space_group": "F-43m", "property": "relaxed structure and ground state", "method": {"name": "HSEsol", "program": "dft", "in_general": "The crystal is relaxed with density functional theory in a plane-wave PAW code, using HSEsol, a hybrid of PBEsol with a quarter of exact exchange at short range, with spin. DFT starts from a learned potential's guess (PET-MAD or PET-OMat) where that lies near the starting structure, and from the starting structure too where the guess goes far. A few collinear magnetic orders are tried wherever a moment survives, and the relaxation keeps the starting symmetry unless such an order lowers it. All this is at 0 K, for perfectly ordered crystals, without zero-point energy, spin–orbit coupling, a Hubbard U or long-range dispersion forces. Here r²SCAN relaxes each crystal first and searches its magnetic orders. HSEsol then relaxes it again on a coarser k-mesh, and its energy is corrected to the usual mesh by the change that r²SCAN shows between the two. In HSE06, where we tested it, that leaves an error of about 2 meV per atom in an insulator, and up to 20 in a metal. Where both functionals give a crystal no moments and a gap of over 0.15 eV, and r²SCAN shows that the coarser mesh displaces its structure, that is corrected in the same way.", "caveats": ["HSEsol keeps HSE06's screening length, which HSE06's authors chose partly by its agreement with 13 solids' measured band gaps, and this crystal may have been among them."]}, "values": {"volume_Å3_per_atom": 19.31, "density_g_per_cm3": 4.19, "formation_energy_eV_per_atom": -0.976, "band_gap_eV": 3.29, "least_direct_gap_eV": 3.29, "magnetic_order": "none"}, "structure": {"cell": {"a": 5.366}, "sites": [["Zn", "4a", 0, 0, 0], ["S", "4c", 0.25, 0.25, 0.25]], "relaxed_in": "HSEsol", "starting_structure": "a measured one from the Crystallography Open Database", "before_relaxation": {"space_group": "F-43m", "cell": {"a": 5.409}, "sites": [["Zn", "4a", 0, 0, 0], ["S", "4c", 0.25, 0.25, 0.25]]}}, "measured": ["Measured at an unlisted temperature: a = 5.409 Å (Skinner, American Mineralogist 46, 1399, 1961; COD 9000107). The relaxed volume is 2.4% smaller."], "notes_on_the_results": {"notes": ["Relaxed ZnS: space group F-43m, 2 atoms in the primitive cell, 19.31 Å³ per atom, 4.19 g/cm³", "Neighbours: Zn has 4 S at 2.32 Å [ZnS₄ tetrahedron]. S has 4 Zn at 2.32 Å. The shortest Zn–Zn distance is 3.79 Å.", "Formation energy: −0.976 eV per atom, from hcp Zn (space group P6_3/mmc) and orthorhombic S₈ (space group Fddd).", "Magnetism: no moments.", "r²SCAN had relaxed the crystal to 19.57 Å³ per atom.", "Band gap (HSEsol): 3.29 eV, direct, at Γ. On this structure r²SCAN's gap is 2.76 eV, and direct."]}, "run_times": {"this_calculation": ["r²SCAN single point, 4 runs (2 atoms): from 2 s (6×6×6 k-mesh, spin-polarised) to 4 s (1,024 k-points) on 4 vCPUs (Intel Xeon), summing to 10 s.", "r²SCAN relaxation (2 atoms, 6×6×6 k-mesh, 4 steps): 3 s on 4 vCPUs (Intel Xeon).", "HSEsol relaxation (2 atoms, 5×5×5 k-mesh, 4 steps): 36 s on 16 vCPUs (Intel Xeon).", "r²SCAN single point with band energies, 2 runs (2 atoms, 6×6×6 k-mesh): 2 s (bands at 68 k-points) and 3 s (bands at 2 k-points) on 4 vCPUs (Intel Xeon).", "HSEsol single point (2 atoms, 6×6×6 k-mesh): 8 s on 16 vCPUs (Intel Xeon).", "Together these used 13 vCPU-minutes."]}}